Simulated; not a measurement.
{"formula": "C28H32Cl2MnN8O2", "space_group": "P-1", "property": "effective masses", "method": {"name": "r²SCAN+rVV10 without spin–orbit coupling or phonons, as the bare bands' conductivity masses, averaged over each edge's carriers at 300 K", "program": "The DFT code and BoltzTraP2 26.3.1", "known_error": "We have no test on magnets or on bands as narrow as its electrons' and holes', whose masses depend strongly on the functional, and whose real carriers often hop as small polarons."}, "notes": ["A carrier's mass is the harmonic mean over directions.", "The distance to the next band is the least at one k-point, among the states within 0.1 eV of the edge.", "A density-of-states mass is that of one band with both spins which would hold as many carriers.", "The moments are held in their order, which a real crystal may have lost at 300 K. Another order, even of nearly the same energy, can halve or double a heavy mass.", "Values are capped at 50 mₑ. A heavier mass is only rough, and the interpolation's noise can make it far too light.", "Coordinates of k are in the reciprocal axes of the conventional cell.", "The remaining notes are on the crystal's structure and ground state.", "Without a U, the gap in r²SCAN+rVV10 of a compound with moments on an open d shell can be several times too narrow.", "r²SCAN+rVV10 can choose the wrong magnetic order, or give one to a crystal that really has none."], "caution": "Some of these results are doubtful; see the notes after them.", "values": {"electron_mass_mₑ": 4.9, "electron_masses_by_direction_mₑ": {"at 13° from a": 2.9, "at 14° from the normal to the ac plane": 5.7, "at 10° from the normal to the ab plane": 12}, "electron_mass_within_layers_mₑ": 5.9, "electron_density_of_states_mass_mₑ": 3.1, "effective_density_of_conduction_states_at_300_K_per_cm3": 1.4e+20, "conduction_bottom_at": "zone-boundary point k = (0, 0, 0.5)", "distance_to_the_next_conduction_band_of_its_spin_eV": 0.13, "distance_to_the_conduction_bottom_of_the_other_spin_eV": 0.02, "hole_mass_mₑ": "over 50", "hole_masses_by_direction_mₑ": {"at 14° from [1−1−1]": "over 50", "at 16° from [11−1]": "over 50", "at 24° from [101]": "over 50"}, "hole_mass_within_layers_mₑ": "over 50", "hole_density_of_states_mass_mₑ": 12, "effective_density_of_valence_states_at_300_K_per_cm3": 1e+21, "valence_top_at": "Γ", "distance_to_the_next_valence_band_of_its_spin_eV": 0.46, "distance_to_the_valence_top_of_the_other_spin_eV": 1.81}, "structure": {"cell": {"a": 8.609, "b": 9.056, "c": 9.63, "alpha": 91.81, "beta": 71.74, "gamma": 96.16}, "sites": [["N", "2i", 0.0592, 0.7672, 0.9505], ["N", "2i", 0.1158, 0.0559, 0.764], ["N", "2i", 0.1404, 0.1322, 0.5422], ["N", "2i", 0.205, 0.5815, 0.8597], ["H", "2i", -0.043, 0.5366, 0.2447], ["H", "2i", -0.0248, 0.8612, 0.6188], ["H", "2i", 0.0434, 0.7925, 0.2694], ["H", "2i", 0.1432, 0.3041, 0.1275], ["H", "2i", 0.2308, 0.2183, 0.3331], ["H", "2i", 0.1957, 0.7248, 0.4199], ["H", "2i", 0.2842, -0.0073, 0.0974], ["H", "2i", 0.2954, 0.3752, 0.8504], ["H", "2i", 0.2934, 0.7534, 0.9828], ["H", "2i", 0.2881, 0.4796, 0.3534], ["H", "2i", 0.3414, 0.0907, 0.9603], ["H", "2i", 0.3089, 0.9141, 0.7005], ["H", "2i", 0.3353, 0.0045, 0.42], ["H", "2i", 0.4278, 0.5304, 0.8725], ["H", "2i", 0.4433, 0.7329, 0.6377], ["H", "2i", 0.4218, 0.2584, 0.6294], ["Mn", "1a", 0, 0, 0], ["C", "2i", 0.0641, 0.5571, 0.821], ["C", "2i", 0.0583, 0.1418, 0.6864], ["C", "2i", 0.0546, 0.3593, 0.4625], ["C", "2i", 0.0253, 0.3274, 0.1216], ["C", "2i", 0.1135, 0.209, 0.4205], ["C", "2i", 0.1085, 0.6273, 0.4557], ["C", "2i", 0.1615, 0.4878, 0.418], ["C", "2i", 0.1983, 0.709, 0.9369], ["C", "2i", 0.2395, -0.0115, 0.6649], ["C", "2i", 0.2561, 0.0341, 0.5264], ["C", "2i", 0.3409, 0.4894, 0.8146], ["C", "2i", 0.4215, 0.4949, 0.6512], ["C", "2i", 0.4677, 0.6303, 0.5773], ["C", "2i", 0.4542, 0.3642, 0.5725], ["O", "2i", 0.2413, 0.0568, 1.0403], ["Cl", "2i", 0.4176, 0.8522, 0.1817]], "relaxed_in": "r²SCAN+rVV10", "starting_structure": "a measured one from the Crystallography Open Database"}, "ground_state": {"method": "r²SCAN+rVV10", "program": "dft", "energy_above_hull_meV_per_atom": 181, "magnetic_order": "ferromagnetic", "kind_of_order_is_decided_in_this_method": false}, "notes_on_the_results": {"notes": ["Holes, whose edge lies at Γ: 67 mₑ at 14° from [1−1−1], 280 at 16° from [11−1] and 1900 at 24° from [101], with a harmonic mean of 160. Within the layers the mass runs from 68 mₑ at 11° from [1−1−1] to 300 at 18° from [01−1], with a harmonic mean of 110. Their density-of-states mass, that of one band with both spins which would hold as many carriers as all their valleys do, is 11.7 mₑ. At the edge's own wavevector, the next band of its spin lies 0.48 eV lower. Among the states within 0.1 eV of the edge, that vertical distance falls to about 0.46 eV. The other spin's edge lies about 1.81 eV lower.", "The gap of these bands, 2.23 eV, is well under HSE06's, 3.89, so their edges may be other states than the real ones, or have other shapes.", "The remaining notes are on the crystal's structure and ground state.", "The crystal's relaxation moved far from the starting structure.", "Its volume ends 11% smaller and its cell's c ends 10% shorter than in the measured structure from which it began. The calculation leaves out thermal and zero-point expansion.", "The magnetic order is undecided, since the lowest states are too close to rank with confidence. The spins lie 8.6 Å or more apart and hardly couple, so they would be paramagnetic at all but the lowest temperatures."]}, "run_times": {"this_property": ["r²SCAN+rVV10 single point with band energies, 5 runs (73 atoms, 64 k-points, spin-polarised): from 58 s (bands at 1 k-point) to 4.6 min (bands at 320 k-points) on 16 vCPUs (AMD EPYC), summing to 13 min.", "BoltzTraP2, band interpolation and Boltzmann transport (73 atoms, 9 bands, 266 irreducible k-points): 3 s on 4 vCPUs (AMD EPYC).", "Together these used 3.4 vCPU-hours."]}}